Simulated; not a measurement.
{"formula": "Sr3P14", "space_group": "P2_1/c", "property": "Seebeck coefficient against doping and temperature", "of": {"carriers": "electrons"}, "method": {"name": "Boltzmann equation at a constant relaxation time, on HSE06's bands with spin–orbit coupling, as our own script fitted them to its levels and r²SCAN's", "program": "The DFT code and BoltzTraP2 26.3.1", "known_error": "In our only tests with gaps over 1 eV in r²SCAN, on three oxides and TiCoSb, whose gaps reach 2.2 eV, it fell short of all 14 measured coefficients, typically by a third. Our checks add no k-points between the lines that a note describes, so a value can occasionally be off by several times what they show, above all where many bands cross near an edge, as in a supercell."}, "notes": ["Each mass is that of one parabolic band with as many electrons and the same conductivity or Seebeck coefficient.", "The values without an axis are for grains of all orientations side by side. In so low a symmetry the axes are the conductivity's principal ones, which are found anew at each doping and temperature.", "While one sign of carrier conducts, the coefficient depends on how the relaxation time changes with energy, and not on its length. The second set of values has scattering in proportion to the density of states, which in doped crystals missed measurements by more, nearly always falling short, and sometimes had the wrong sign.", "The highest power factor is sought among the dopings of 10¹⁷ to 10²¹ per cm³ that give the coefficient the carriers' own sign, and leave the Fermi level within 0.5 eV of the gap.", "Doping only moves the Fermi level in the static crystal's bands, which is crude at 10²¹ per cm³. Phonon drag and polarons are left out, and whether the crystal can be so doped or so heated isn't calculated.", "The remaining notes are on the crystal's structure and ground state.", "The gap in r²SCAN is typically 20 to 30% too narrow, by our tests."], "values": {"net_doping_per_cm3": [1e+18, 1e+19, 1e+20, 1e+21], "seebeck_coefficient_microvolt_per_K": {"300 K": [-629, -431, -237, -71], "600 K": [-705, -507, -310, -124], "900 K": [-745, -547, -349, -155]}, "seebeck_coefficient_with_scattering_by_density_of_states_microvolt_per_K": {"300 K": [-574, -377, -192, -39], "600 K": [-662, -464, -268, -86], "900 K": [-707, -509, -312, -121]}, "seebeck_coefficient_by_axis_microvolt_per_K": {"best conducting": {"300 K": [-640, -442, -246, -71], "600 K": [-708, -510, -312, -121], "900 K": [-742, -544, -346, -149]}, "second": {"300 K": [-612, -414, -220, -74], "600 K": [-702, -504, -308, -134], "900 K": [-753, -555, -358, -170]}, "third": {"300 K": [-618, -420, -226, -67], "600 K": [-697, -499, -302, -120], "900 K": [-743, -545, -347, -158]}}, "conductivity_over_relaxation_time_1e18_per_ohm_m_s": {"300 K": [0.032, 0.32, 3.1, 23], "600 K": [0.024, 0.24, 2.4, 20], "900 K": [0.019, 0.19, 1.9, 16]}, "conductivity_over_relaxation_time_by_axis_1e18_per_ohm_m_s": {"best conducting": {"300 K": [0.056, 0.56, 5.5, 45], "600 K": [0.045, 0.45, 4.4, 37], "900 K": [0.035, 0.35, 3.5, 30]}, "second": {"300 K": [0.025, 0.25, 2.3, 15], "600 K": [0.017, 0.17, 1.7, 14], "900 K": [0.014, 0.14, 1.4, 12]}, "third": {"300 K": [0.015, 0.15, 1.5, 9.6], "600 K": [0.011, 0.11, 1.0, 8.2], "900 K": [0.0083, 0.082, 0.81, 6.9]}}, "fermi_level_above_the_conduction_band_bottom_eV": {"300 K": [-0.12, -0.06, 0.0, 0.11], "600 K": [-0.31, -0.19, -0.07, 0.08], "900 K": [-0.52, -0.34, -0.16, 0.05]}, "conductivity_mass_in_electron_masses": {"300 K": [0.88, 0.88, 0.91, 1.2], "600 K": [1.2, 1.2, 1.2, 1.4], "900 K": [1.5, 1.5, 1.5, 1.7]}, "seebeck_mass_in_electron_masses": {"300 K": [2.9, 2.9, 2.8, 2.4], "600 K": [2.6, 2.6, 2.6, 2.4], "900 K": [2.3, 2.3, 2.3, 2.1]}, "highest_power_factor_over_relaxation_time_1e10_W_per_m_K2_s": {"300 K": 20, "600 K": 34, "900 K": 41}, "doping_at_that_power_factor_per_cm3": {"300 K": 2e+20, "600 K": 5e+20, "900 K": 7e+20}, "seebeck_coefficient_at_that_power_factor_microvolt_per_K": {"300 K": -172, "600 K": -177, "900 K": -187}, "gap_of_these_bands_eV": 2.54}, "structure": {"cell": {"a": 6.386, "b": 12.804, "c": 11.782, "beta": 122.72}, "sites": [["Sr", "2a", 0, 0, 0], ["Sr", "4e", 0.1954, 0.1578, 0.3872], ["P", "4e", 0.0273, 0.1472, 0.6461], ["P", "4e", 0.2454, 0.2273, 0.1376], ["P", "4e", 0.2526, 0.0021, 0.684], ["P", "4e", 0.2792, 0.0822, 0.859], ["P", "4e", 0.3796, 0.7079, 0.7287], ["P", "4e", 0.3888, 0.6758, 0.5485], ["P", "4e", 0.4266, 0.5516, 0.8186]], "relaxed_in": "r²SCAN", "starting_structure": "a calculated one from the Materials Project"}, "ground_state": {"method": "r²SCAN", "program": "dft", "energy_above_hull_meV_per_atom": 3, "magnetic_order": "none"}, "notes_on_the_results": {"notes": ["The bands are r²SCAN's, corrected by a fit to HSE06's own levels at 33 k-points. Near the edges the fit misses a point that is left out of it by about 6 meV, on average.", "The bands have a gap of 2.54 eV, against a gap of 2.09 eV in r²SCAN with spin–orbit coupling.", "The sums count the calculated bands' states within 1.2 eV of the band edges, with BoltzTraP2's limit on the Fermi function's argument (fd._FD_XMAX) set to 60. For the second set, our script finds the mean squared velocity at each energy in bins of 0.005 meV, on up to eight randomly shifted k-meshes.", "BoltzTraP2 interpolated the bands from 1,202 k-points that symmetry leaves distinct, and misses further points near the edges by about 2 meV. The crystal's lattice planes lie up to 12.8 Å apart, so each k-point near a band edge was put on a line of 16 across the zone, at right angles to those planes. As a check, the sums were repeated with lines of half as many, and with a Fourier series that is smoother from one line to the next, each time with other random shifts. That changes the given tables of Seebeck coefficients and conductivities by 4% or less, with a coefficient's size taken as at least 86 μV/K and at most 500."]}, "run_times": {"this_property": ["r²SCAN+SOC single point with band energies, 9 runs (34 atoms, 12 k-points): from 13 s (bands at 3 k-points) to 3.1 min (bands at 67 k-points) on 16 vCPUs (AMD EPYC), summing to 15 min.", "Gaussian-process model of a hybrid's correction to the bands, 3 runs: 3 to 5 s each on 4 vCPUs (AMD EPYC), summing to 12 s.", "HSE06+SOC single point with band energies, 3 runs (34 atoms, 4 k-points, light settings): from 2.7 min (bands at 9 k-points) to 3.0 min (bands at 12 k-points) on 32 vCPUs (AMD EPYC), summing to 8.6 min.", "r²SCAN+SOC single point with band energies, 13 runs (34 atoms, 12 k-points): from 92 s to 8.3 min (both of those: bands at 64 k-points) on 16 vCPUs (Intel Xeon), summing to 60 min.", "BoltzTraP2, band interpolation and Boltzmann transport, 3 runs (34 atoms, 30 bands): from 25 s to 32 s (both of those: 1,202 irreducible k-points) on 4 vCPUs (AMD EPYC), summing to 82 s.", "Together these used 25 vCPU-hours."]}}